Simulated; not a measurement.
{"formula": "Cs13Nb2In6As10", "space_group": "P-1", "property": "magnetic ground state among collinear orders", "method": {"name": "r²SCAN+rVV10", "program": "dft", "known_error": "On insulators without a U in our tests, it told rightly whether a magnet has a net moment or is an antiferromagnet in 124 of 135, missed measured ordered moments by 0.4 μB on average, and gave an order to 9 of 22 that really have none. Its competing phases and elements may have used any of our builds. Put on one zero, their energies agreed within 0.13 meV per atom in nine of ten, but about one magnetic run in fifty ended in another state."}, "notes": ["The moments are spins alone, and a site's is that within a sphere whose radius is about 0.4 of its atom's shortest bond.", "A label such as In1 counts that element's sites, in the structure's order."], "caution": "Some of these results are doubtful; see the notes after them.", "values": {"magnetic_order": "ferromagnetic", "kind_of_order_is_decided_in_this_method": false, "net_moment_μB_per_formula_unit": 1.0, "magnetisation_T": 0.01, "site_moments_μB": {"Nb": 0.04, "In1": 0.08, "As4": 0.09}, "list_of_orders": [{"order": "parallel spins", "energy_meV_per_magnetic_atom": 0}, {"order": "no moments", "energy_meV_per_magnetic_atom": 18.9}]}, "structure": {"cell": {"a": 9.609, "b": 9.543, "c": 13.946, "alpha": 84.17, "beta": 81.87, "gamma": 65.58}, "sites": [["Cs", "1a", 0, 0, 0], ["Cs", "2i", 0.0081, 0.6287, 0.6419], ["Cs", "2i", 0.1949, 0.5749, 0.9152], ["Cs", "2i", 0.2363, 0.1875, 0.5875], ["Cs", "2i", 0.3456, 0.0788, 0.8845], ["Cs", "2i", 0.4099, 0.3503, 0.1683], ["Cs", "2i", 0.4229, 0.7298, 0.5742], ["Nb", "2i", 0.129, 0.7601, 0.2262], ["In", "2i", 0.1204, 0.9491, 0.4134], ["In", "2i", 0.2269, 0.0666, 0.1715], ["In", "2i", 0.4798, 0.6957, 0.2935], ["As", "2i", 0.0053, 0.6285, 0.1587], ["As", "2i", 0.0492, 0.9605, 0.7448], ["As", "2i", 0.2224, 0.6335, 0.3859], ["As", "2i", 0.3788, 0.0157, 0.3409], ["As", "2i", 0.3584, 0.7568, 0.1113]], "relaxed_in": "r²SCAN+rVV10", "starting_structure": "a measured one from the Crystallography Open Database"}, "ground_state": {"method": "r²SCAN+rVV10", "program": "dft", "energy_above_hull_meV_per_atom": 14}, "notes_on_the_results": {"notes": ["By their coarse meshes of k-points, the list's energies can be several meV off.", "The magnetic order is undecided, since a rougher run with opposed spins, which are slight within the atomic spheres, ended near or below parallel spins and wasn't followed up. The values are for the lowest of the other states.", "No state is clearly lower than this one, of those found from ten collinear starts. The list's distances and energies, per magnetic atom, are from rougher runs with fewer k-points, on the structure relaxed from parallel spins. With the two compared states relaxed and with the full k-points, the best other state lies 15.8 meV per magnetic atom higher. One rougher run, whose opposed spins are slight within the atomic spheres, ended 0.1 meV per magnetic atom below parallel spins, and isn't counted among the other states. So parallel spins may lead by less or not at all. The atoms that count as magnetic here are 1/3 of the In and 1/5 of the As.", "In r²SCAN+rVV10, a gap as narrow as this crystal's is often half the real one, or less."]}}